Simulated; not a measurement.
{"formula": "KNa2BO3", "space_group": "Pmmn", "property": "lattice thermal conductivity", "of": {"temperature_K": 600}, "method": {"name": "the phonons' Boltzmann equation with three-phonon, four-phonon and isotope scattering, and wave-like tunnelling between branches, on forces from r²SCAN", "program": "The DFT code, phono3py 4.13 and FourPhonon 1.3, with our own scripts for the force constants", "known_error": "In our tests near 300 K, some in PBEsol, crystals that were too anharmonic for this method or had imaginary modes came out at 0.3 to 4 times the measured value."}, "notes": ["An element's sites are numbered in the order in which the structure lists them.", "Wavevectors q are in the reciprocal axes of the conventional cell.", "The remaining notes are on the crystal's structure and ground state.", "The gap in r²SCAN is typically 20 to 30% too narrow, by our tests."], "caution": "Some of these results are doubtful; see the notes after them.", "values": {"conductivity_W_per_m_K": null}, "structure": {"origin_choice": 2, "cell": {"a": 5.581, "b": 5.983, "c": 5.55}, "sites": [["K", "2a", 0.25, 0.25, 0.0779], ["Na", "4e", 0.25, 0.5208, 0.6255], ["B", "2b", 0.25, 0.75, 0.2041], ["O", "2b", 0.25, 0.75, 0.9558], ["O", "4f", 0.5371, 0.25, 0.6648]], "relaxed_in": "r²SCAN", "starting_structure": "a measured one from the Crystallography Open Database"}, "ground_state": {"method": "r²SCAN", "program": "dft", "energy_above_hull_meV_per_atom": 0, "magnetic_order": "none"}, "notes_on_the_results": {"notes": ["The conductivity isn't settled, since the calculation gives its phonons a mean width of 11.1% of their frequencies, which is too wide for the method, whose limit is 8%. That width may be the method's error, since the crystal has stiff bonds, with phonons up to 1339 cm⁻¹, and where such bonds swing, as in a molecular ion, this method can overstate four-phonon scattering. Without four-phonon scattering, whose calculated rates are unsure once they are so high, the mean width would be 5.4%. The fitted force constants give no imaginary phonon.", "The solution itself came to 1.31 W/(m K), as a mean over directions. That and the figures below may be far off, and count as no values. In our tests, crystals that were too anharmonic mostly came out at 0.4 to 0.9 times their measured conductivities, but CuI at 4 times. The force constants were fitted to the forces in 100 randomly displaced supercells, with Born charges found by perturbation theory with r²SCAN.", "By direction, the solution came to 1.45 W/(m K) along a, 1.20 along b and 1.28 along c.", "The heat capacity is 2.81 MJ/(m³ K). In displacements as large as classical thermal motion's, the cubic forces are 22% of the harmonic ones. The strongest bonds set that figure, which says little of a loosely held atom. Over all the modes, most of which carry little heat, the phonons' widths are on average 11.1% of their frequencies, and would be 5.4% without four-phonon scattering. Four-phonon collisions make 36% of the scattering of those that carry the heat.", "Half of the heat is carried by phonons below 66 cm⁻¹, and nine tenths below 233, in a spectrum that reaches 1339 and whose widest gap runs from 914 to 1161. Half is carried by free paths of over 2.6 nm, in modes that hold 1.4% of the heat capacity. Half is carried by phonons that are faster than 2.8 km/s, and half by those that live longer than 0.82 ps. These medians follow whichever modes still carry the heat, so more scattering can raise them.", "By frequency, in steps of 50 cm⁻¹ from zero, the shares of the heat are 30, 36, 11, 8, 7 and 4%, with 5% above 300. By branch, counted from the lowest at each wavevector, the first 6 carry 15, 26, 21, 4, 2 and 2%, and the other 36 together 31%.", "These are the 8 modes with the largest shares of the heat on this mesh of 567 wavevectors, each with its number of equivalent wavevectors, its frequency, speed and lifetime, and their joint share: branch 3 at q = (0, 0, 1/9), ×2, 42 cm⁻¹, 6.0 km/s, 5.6 ps, 3.5%; branch 3 at q = (0, 1/7, 0), ×2, 44 cm⁻¹, 5.3 km/s, 5.1 ps, 3.1%; branch 3 at q = (1/9, 0, 1/9), ×4, 54 cm⁻¹, 6.1 km/s, 2.4 ps, 2.6%; branch 2 at q = (1/9, 0, 1/9), ×4, 43 cm⁻¹, 4.7 km/s, 3.6 ps, 2.5%; branch 3 at q = (1/9, 0, 0), ×2, 49 cm⁻¹, 7.2 km/s, 2.8 ps, 2.5%; branch 2 at q = (1/9, 1/7, 1/9), ×8, 47 cm⁻¹, 4.1 km/s, 2.3 ps, 2.3%; branch 3 at q = (0, 1/7, 1/9), ×4, 55 cm⁻¹, 5.1 km/s, 2.2 ps, 1.9%; branch 3 at q = (1/9, 1/7, 0), ×4, 56 cm⁻¹, 5.6 km/s, 1.5 ps, 1.6%. The modes nearest Γ also stand for the longer waves that the mesh misses, so their shares, and those of the lowest frequencies, depend on the mesh. The four-phonon rates are sampled at random, so the lifetime and share of a mode that is scattered mostly that way can be far off.", "It would be 44% higher without four-phonon scattering, 1% higher with one isotope of each element, and the same by relaxation times, which treat every collision as resisting the flow. Tunnelling between modes gives 40% of it, or 0.53 W/(m K), which is left out of the shares of the heat above. Our own correction for the longest sound waves, which phono3py's mesh samples poorly, gives 7% of the conductivity. In grains of 100 nm, whose walls scatter every phonon, it is 1.25 W/(m K), or 95% as much. Of the heat in those grains, tunnelling aside, half is carried below 72 cm⁻¹ and nine tenths below 239, and the lowest three branches carry 60%. With the bulk crystal's tunnelling, the conductivity within such a grain is 1.39 W/(m K) along a, 1.15 along b and 1.21 along c. Tunnelling isn't calculated again for the mean values without four-phonon scattering, with one isotope of each element and in grains, but is held at 0.53 W/(m K).", "By the fitted force constants, the lowest optical mode at Γ is 101 cm⁻¹, moving the atoms mostly along b, with 92% of its kinetic energy on K; and the lowest mode of the waves that double the cell, at q = (0, 1/2, 0), is 50 cm⁻¹, moving the atoms mostly along a, with 35% of its kinetic energy on O (23% on O2 and 12% on O1), 33% on K and 25% on Na.", "At 600 K its phonons are strongly damped. Heat then also shifts their frequencies, which is left out, and can change the value by a third or more. The widths and the four-phonon share may be too high, and the conductivity too low, since the crystal has stiff bonds, with phonons up to 1339 cm⁻¹, and where such bonds swing, as in a molecular ion, this method can overstate four-phonon scattering.", "A separate calculation of its harmonic spectrum, by frozen waves, found no imaginary mode at its own wavevectors."]}, "run_times": {"this_property": ["Drawing of randomly displaced supercells: 1 s on 4 vCPUs (AMD EPYC).", "r²SCAN single point, 62 runs: from 7 s (70 atoms, 4 k-points) to 20 s (56 atoms, 2×2×2 k-mesh) on 16 vCPUs (AMD EPYC), summing to 11 min.", "r²SCAN single point, 42 runs: from 10 s (42 atoms, 4 k-points) to 25 s (56 atoms, 6 k-points) on 4 vCPUs (AMD EPYC), summing to 11 min.", "r²SCAN DFPT permittivity and Born charges with their ground state (14 atoms, 54 k-points, further k-points of its own for the field's response): 12 s on 16 vCPUs (AMD EPYC).", "phono3py and FourPhonon, phonon Boltzmann transport with three-phonon scattering and randomly sampled four-phonon processes, after a fit of force constants to given forces (14 atoms, 567 three-phonon q-points): 2.8 min on 16 vCPUs (AMD EPYC).", "Together these used 4.4 vCPU-hours."]}}